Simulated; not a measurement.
{"property": "capture of carriers at a defect's level", "host": "crystalline InGaZnO₄, with Ga and Zn ordered in rows", "formula": "InGaZnO4", "space_group": "P2/m", "defect": "Hg on a site of Ga", "symbol": "Hg_Ga", "level": "(+1/0)", "series": ["Capture at the levels of Hg_Ga in crystalline InGaZnO₄, with Ga and Zn ordered in rows", "Capture at the (+1/0) level of Hg_Ga in crystalline InGaZnO₄, with Ga and Zn ordered in rows, alone and with a neighbouring defect", "Capture at the (+1/0) level of defects on a site of Ga in crystalline InGaZnO₄, with Ga and Zn ordered in rows", "Capture at the (+1/0) level of Hg on a cation's site, in several hosts"], "method": "Every value is calculated by DFT, and not measured, in our plane-wave PAW DFT code. Each is under its method's name: the screened hybrid HSE06; DD-r²SCAN, which is r²SCAN with a share of 1/ε∞ = 0.247 of unscreened exact exchange; the middle-range hybrid HISS; or plain r²SCAN, whose gap is too narrow. The cell has 168 sites, on r²SCAN's lattice, with one mean-value k-point and smooth cutoffs centred on 510 eV (HSE06 and HISS) and 540 eV (DD-r²SCAN and r²SCAN). Each charge's start came from a search of many sites, shapes and spins in r²SCAN and HSE06. HSE06 relaxed those starts. To find two states that a downhill path joins, one charge's structure is then given the other charge and relaxed. Each method relaxed both states at those spins, and followed each along the line through the minima, with closed shells kept unpolarised. Lower electronic states were searched for at both minima's structures, and not at the other points. The points take a looser SCF tolerance than the default, which moved a test's energy by under 0.2 meV. Where the carrier leaves its orbital on the defect, the difference of the two curves is extended as a straight line. Levels have Kumagai and Oba's correction (Phys. Rev. B 89, 195205), and count from that method's own band edges. The ions beyond the cell are added, as a second vibration that a point charge displaces, to the relaxation energies, Huang–Rhys factors, light, barriers and cross-sections. Cross-sections follow Alkauskas, Yan and Van de Walle (Phys. Rev. B 90, 075202), on each method's anharmonic curves. All take HSE06's electron–phonon coupling with the bands within 26 meV of the edge, uncorrected for the cell's charge, and a point charge's Sommerfeld factor at HSE06's harmonic mean mass. That analysis is by our own code. There is no spin–orbit coupling, dispersion term, vibrational entropy or narrowing of the gap by vibrations.", "lab_check": {"result": "This kind missed most of the marks that were set before it was compared with measurements. Only its levels passed. The figures are HSE06's, mostly for Si, Ge and GaN, and no gate oxide or silicon nitride was checked.", "levels": "Passed in HSE06 and DD-r²SCAN, and missed in the other two. 55 of 57 were found, and missed by 0.13 eV on average (10% of the gap), and by up to 0.67. DD-r²SCAN's missed by 0.13, HISS's by 0.18 and r²SCAN's by 0.28. Differences within a host missed by 0.14 eV, which is 90% of their mean size, though those over 0.2 eV had the right sign in 93% of pairs. The only three in oxides (Ga₂O₃ and ZnO) were all about 0.4 eV too shallow (34 to 71% of their depth). HSE06's gaps of GaN and AlN are 8% too narrow, and the other hybrids' 5 to 16% too wide. Oxides' gaps may be further off.", "relaxation_energies": "Missed. 20 were too large by 0.17 eV on average (53% of the measured mean), as an offset and not a factor, and the other hybrids' were larger still. In GaN about 0.07 eV of that comes from how the measured ones are defined. Changes within a host were good to 28%, and those over 0.1 eV had the right sign in 96% of pairs. Ten phonon energies were 37% too low, largely as they leave out the ions beyond the cell.", "light": "Missed. All 16 energies were too low, by 0.45 eV on average (17%; DD-r²SCAN's missed by 12% and HISS's by 11%) and by up to 1.3 in ZnO, though changes over 0.2 eV within a host all had the right sign. Ten widths in GaN were within 11% on average, but their order was unreliable.", "cross_sections": "Missed badly. 30 of 44 got a value. The 16 that release under three times their relaxation energy were off by a median factor of 10, and by up to 10⁵. The other 14 were off by a median factor of about 6,000, and by up to 10¹⁰ or more, nearly all too low, as were all 7 at attractive centres.", "barriers": "Missed. The cross-sections' own had a value for only 11, which missed by 0.02 eV on average, or as much as their size. Of the 16 classical barriers on the curves, 8 were under 0.1 eV, and the rest were 0.12 to 2.3 eV. So a high barrier or a small cross-section here doesn't show that the real capture is slow."}, "known_error": "A random sample, of 69 levels of 25 defects, was repeated in HSE06 in a cell about twice as large, at one k-point. In gaps over 2 eV the levels moved by 0.3% of the gap on average, the relaxation energies by 1.5% of their mean and the barriers by 5% of theirs. In narrower gaps those were 1.3%, 7% and 27%, the last mostly in a few cases. Cross-sections typically moved under twofold, but at worst by over 10⁵ (in Ge). By the later, fuller set of those repeats, about one in nine distances between the minima, and one in seven Huang–Rhys factors, moved by 10% or more. Searching 26 crossings in all coordinates changed their barriers by about 20% of their mean, and lowered 5 by over 0.1 eV. In a small cell, VASP's HSE06 repeated 172 sums of the two relaxation energies to 0.3% of their mean in the wider gaps, and to 0.5% in the narrower. In one more it ended in another electronic state, and was 55% higher. A barrier that rests on an extended curve is rough. Searching 47 defects again, with three times the random moves, found a state that was over 0.1 eV lower at 5 of their 154 stable charges (3%), all in oxides.", "definitions": "Q is the mass-weighted distance along the straight line from the higher charge's minimum (x = 0) to the lower's (x = 1). A charge's relaxation energy is its energy at the other's structure above its own minimum. Its phonon energy is from the cell's curvature along Q about that minimum, and its Huang–Rhys factor counts the phonons in its relaxation. A barrier on the curves is the least classical energy at which the two states meet, with the carrier at its band's edge. Tunnelling or a crossing off the line can make a real activation energy far lower, and a repulsive centre's field adds to it. Marcus's is (released − λ)²/4λ, for the mean relaxation energy λ, where the two are within twofold. A capture is inverted if it releases more than the final charge's relaxation energy. Light's energies are vertical ones, between the level and that band's edge. They're given where they lie in the gap and both charges keep the carrier on the defect, and don't show that it glows. A width is at half height, for a Gaussian. It takes one vibration along the line for all those in the cell, and so is narrower than they would give wherever soft and stiff ones both take part. A cross-section is for direct capture by many phonons alone, into one final structure, and is the coefficient over √(3kT/m), with the density-of-states mass. It leaves out capture through excited or hydrogen-like states, other vibrations, Auger capture and light, so a real one can be far larger. The carrier is taken to be in its band, though many oxides trap holes by themselves. A host's atom between the sites, with an empty site beside it, has sometimes just swung aside by about 1 Å, with its bonds whole. A small v is a vacancy.", "notes_with_values_in_HSE06_unless_they_name_another_method": ["Some of these results are doubtful; see the notes after them."], "band_gap_eV": {"HSE06": 3.02, "DD-r²SCAN": 4.08, "HISS": 4.04, "r²SCAN": 1.79}, "level_above_valence_band_eV": {"HSE06": 0.41, "DD-r²SCAN": 0.79, "HISS": 0.71, "r²SCAN": -0.13}, "distance_between_the_minima_u½Å": {"HSE06": 1.66, "DD-r²SCAN": 1.72, "HISS": 1.79, "r²SCAN": 1.02}, "longest_move_of_an_atom_Å": {"HSE06": 0.14, "DD-r²SCAN": 0.14, "HISS": 0.15, "r²SCAN": 0.08}, "part_of_each_relaxation_energy_from_ions_beyond_the_cell_eV": 0.26, "states": [{"charge": 1, "net_spin_μB": 0, "structure_in_HSE06": "One Hg lies on a 5-fold site of Ga, with 5 O at 1.98 to 2.14 Å.", "relaxation_energy_eV": {"HSE06": 0.68, "DD-r²SCAN": 0.75, "HISS": 0.85, "r²SCAN": 0.36}, "phonon_energy_meV": {"HSE06": 39, "DD-r²SCAN": 41, "HISS": 43, "r²SCAN": 31}, "Huang_Rhys_factor": {"HSE06": 14.0, "DD-r²SCAN": 16.0, "HISS": 17.0, "r²SCAN": 6.8}}, {"charge": 0, "net_spin_μB": 1, "structure_in_HSE06": "One Hg lies on a 5-fold site of Ga, with 5 O at 2.08 to 2.20 Å.", "relaxation_energy_eV": {"HSE06": 0.82, "DD-r²SCAN": 0.88, "HISS": 0.97, "r²SCAN": 0.46}, "phonon_energy_meV": {"HSE06": 39, "DD-r²SCAN": 40, "HISS": 41, "r²SCAN": 39}, "Huang_Rhys_factor": {"HSE06": 18.0, "DD-r²SCAN": 19.0, "HISS": 21.0, "r²SCAN": 8.8}}], "electron_capture": {"reaction": "Hg_Ga(+1) + e⁻ → Hg_Ga(0)", "centre": "attractive", "energy_released_eV": {"HSE06": 2.61, "DD-r²SCAN": 3.3, "HISS": 3.33, "r²SCAN": 1.92}, "Marcus's_barrier_eV": {"HSE06": 1.16, "DD-r²SCAN": 1.9, "HISS": 1.62, "r²SCAN": 1.39}, "emitted_light_eV": {"HSE06": 1.79, "DD-r²SCAN": 2.42, "HISS": 2.36, "r²SCAN": 1.46}, "its_width_at_0_K_eV": {"HSE06": 0.5, "DD-r²SCAN": 0.51, "HISS": 0.54, "r²SCAN": 0.4}, "absorbed_light_that_frees_the_carrier_eV": {"DD-r²SCAN": 4.04}, "doubts_on_the_cross_section": "In HSE06 the capture releases over three times its relaxation energy, where one vibration gives far too little, and other routes usually take over. An attractive centre often captures much faster through its hydrogen-like states.", "direct_multiphonon_cross_section_at_300_K_cm²": {"HSE06": 8.8e-22, "DD-r²SCAN": "under 1e-24", "HISS": "under 1e-24", "r²SCAN": 5.7e-21}, "in_HSE06": {"coupling_eV_per_u½Å": 0.04, "coupling_taken_at": "Hg_Ga(0)", "Sommerfeld_factor_at_300_K": 6.9, "coefficient_at_300_K_cm³_per_s": 2e-14, "cross_section_cm²": {"150 K": 9.9e-23, "450 K": 1.1e-20}, "its_activation_energy_near_300_K_eV": 0.14}}, "hole_capture": {"reaction": "Hg_Ga(0) + h⁺ → Hg_Ga(+1)", "centre": "neutral", "energy_released_eV": {"HSE06": 0.41, "DD-r²SCAN": 0.79, "HISS": 0.71, "r²SCAN": -0.13}, "barrier_on_the_curves_eV": {"HSE06": 0.03, "DD-r²SCAN": 0.0, "HISS": 0.01}, "Marcus's_barrier_eV": {"HSE06": 0.04, "DD-r²SCAN": 0.0, "HISS": 0.01, "r²SCAN": 0.17}, "absorbed_light_that_frees_the_carrier_eV": {"HSE06": 1.23, "DD-r²SCAN": 1.66, "HISS": 1.68, "r²SCAN": 0.33}, "direct_multiphonon_cross_section_at_300_K_cm²": {"HSE06": 3.2e-17, "DD-r²SCAN": 1.2e-16, "HISS": 8.5e-17, "r²SCAN": 2.8e-20}, "its_range_among_the_hybrids_in_decades": 0.6, "in_HSE06": {"coupling_eV_per_u½Å": 0.0029, "coupling_taken_at": "Hg_Ga(+1)", "Sommerfeld_factor_at_300_K": 1.0, "coefficient_at_300_K_cm³_per_s": 2.6e-10, "cross_section_cm²": {"150 K": 4.2e-17, "450 K": 2.8e-17}, "its_activation_energy_near_300_K_eV": -0.01}}, "agreement_between_methods": {"the_level_lies": {"in the gap's lower half": "HSE06, DD-r²SCAN and HISS", "outside the gap": "r²SCAN"}, "the_lower_barrier_on_the_curves_is": {"the hole's": "HSE06, DD-r²SCAN, HISS and r²SCAN"}, "the_electron's_capture_is": {"inverted": "HSE06, DD-r²SCAN, HISS and r²SCAN"}, "the_hole's_capture_is": {"not inverted": "HSE06, HISS and r²SCAN", "inverted": "DD-r²SCAN"}, "range_of_λ_among_the_hybrids_as_percent_of_its_mean": 19}, "atoms_in_HSE06": {"orbital_that_takes_the_carrier": "By Löwdin's projections at x = 0.5 and one k-point, which can make like atoms differ, it has 19% on Hg1 (mostly d), 17% on O2 (mostly p), 15% on O1 (mostly p), 11% on O3 (mostly p), 10% on O4 (mostly p) and 10% on O5 (mostly p), and 2% on the half of the atoms that is furthest from the defect.", "bonds_and_near_distances_that_change_most_Å_from_+1_to_0": ["O2–Hg1 2.017 → 2.160", "O1–Hg1 1.980 → 2.080", "In3–O1 2.314 → 2.229", "O1–In2 2.284 → 2.199", "In1–O1 2.284 → 2.200", "O3–Hg1 2.131 → 2.195"], "columns": "atom | place at x = 0, in Å from the defect's middle | move to x = 1, in Å | moments at x = 0 and 1, in μB | Bader charges likewise", "nearest_atoms": ["Hg1 | 0.00 0.00 0.00 | -0.01 0.00 0.04 | 0.00 0.20 | 1.42 1.23", "O1 | -0.01 0.00 1.98 | -0.01 0.00 0.14 | 0.00 0.14 | -1.07 -1.17", "O2 | 0.05 0.03 -2.02 | 0.00 0.01 -0.11 | 0.00 0.24 | -1.08 -1.15", "O3 | 1.82 1.06 -0.33 | 0.04 0.02 -0.05 | 0.00 0.12 | -1.15 -1.21", "O4 | 0.02 -2.12 -0.25 | 0.01 -0.05 -0.04 | 0.00 0.10 | -1.17 -1.23", "O5 | -1.82 1.10 -0.25 | -0.05 0.03 -0.03 | 0.00 0.10 | -1.17 -1.23", "In1 | -0.01 -1.95 3.17 | 0.00 0.02 0.01 | 0.00 0.00 | 1.98 1.98", "In2 | -1.70 0.98 3.16 | 0.02 -0.01 0.01 | 0.00 0.00 | 1.98 1.98", "In3 | 1.71 1.00 3.18 | -0.03 -0.02 0.01 | 0.00 0.00 | 1.98 1.98"]}, "curves_in_HSE06": {"columns": "x | Q in u½Å | the cell's energy in eV above its own minimum, of Hg_Ga(+1) | of Hg_Ga(0). Brackets mark a point that the curve leaves out, as one charge's electrons are changing their state there or before it, and a dash one that wasn't obtained.", "points": ["-1.92 | -3.20 | 2.635 | (5.683)", "-1.47 | -2.45 | 1.429 | 3.921", "-1.01 | -1.68 | 0.629 | 2.488", "-0.54 | -0.90 | 0.165 | 1.393", "0.00 | 0.00 | 0.000 | 0.560", "0.25 | 0.42 | 0.031 | 0.308", "0.50 | 0.83 | 0.117 | 0.134", "0.75 | 1.25 | 0.249 | 0.033", "1.00 | 1.66 | 0.416 | 0.000", "1.51 | 2.52 | (0.830) | 0.130", "2.11 | 3.51 | (1.363) | 0.578", "2.77 | 4.60 | – | 1.343", "3.64 | 6.06 | – | 2.464"]}, "host_crystal": {"primitive_cell_Å": ["6.6346 0.0248 0.0275", "-1.6479 2.8543 0.0000", "1.6985 0.9806 8.6074"], "supercell_matrix": [[-2, -3, 1], [0, 3, -1], [-1, -3, -1]], "nearest_image_Å": 13.2, "means_over_directions_in_r²SCAN": {"optical_permittivity": 4.05, "static_permittivity": 11.9, "mean_longitudinal_optical_phonon_meV": 70}, "masses_of_one_band_and_valley_in_HSE06": {"electron": {"density_of_states": 0.25, "harmonic_mean": 0.25}, "hole": {"density_of_states": 2.1, "harmonic_mean": 1.7}}}, "notes_on_the_results": {"notes_with_values_in_HSE06_unless_they_name_another_method": ["At the other charge's structure Hg_Ga(+1) has a lower electronic state than the one whose values are given: by 0.07 eV in DD-r²SCAN (net spin 0 μB), 0.06 eV in HISS (net spin 0 μB) and 0.06 eV in r²SCAN (net spin 2 μB).", "In r²SCAN the level lies outside the gap, so one of the two charges would give up its carrier to a band."]}, "run_times": ["HSE06 relaxation and search for lower electronic states in our DFT code, 3 runs (168 atoms): 25 to 32 s each on one H200.", "HSE06 in our DFT code: both charges' relaxations, the points of both curves, and the searches for lower electronic states (168 atoms): 211 s on one H200.", "HSE06 relaxation of the perfect supercell, and band edges in the primitive cell, in our DFT code (168 atoms): 20 s on one H200.", "HSE06 electron–phonon couplings with the band edges in our DFT code (168 atoms): 132 s on one H200.", "DD-r²SCAN in our DFT code: both charges' relaxations, the points of both curves, and the searches for lower electronic states (168 atoms): 365 s on one H200.", "DD-r²SCAN relaxation of the perfect supercell, and band edges in the primitive cell, in our DFT code (168 atoms): 27 s on one H200.", "HISS in our DFT code: both charges' relaxations, the points of both curves, and the searches for lower electronic states (168 atoms): 343 s on one H200.", "HISS relaxation of the perfect supercell, and band edges in the primitive cell, in our DFT code (168 atoms): 41 s on one H200.", "r²SCAN in our DFT code: both charges' relaxations, the points of both curves, and the searches for lower electronic states (168 atoms): 1,181 s on 32 vCPUs (AMD EPYC).", "r²SCAN relaxation of the perfect supercell, and band edges in the primitive cell, in our DFT code (168 atoms): 18 s on 32 vCPUs (AMD EPYC)."]}